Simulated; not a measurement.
{"formula": "SmPd2Al3", "space_group": "P6/mmm", "property": "relaxed structure and ground state", "method": {"name": "B3LYP", "program": "our DFT code", "in_general": "The crystal is relaxed with density functional theory in our DFT code, a plane-wave PAW code, using B3LYP, a hybrid functional that was fitted to molecules, with a fifth of exact exchange, with spin. DFT starts from a learned potential's guess (PET-MAD or PET-OMat) where that lies near the starting structure, and from the starting structure too where the guess goes far. A few collinear magnetic orders are tried wherever a moment survives, and the relaxation keeps the starting symmetry unless such an order lowers it. All this is at 0 K, for perfectly ordered crystals, without zero-point energy, spin–orbit coupling, a Hubbard U or long-range dispersion forces. Here r²SCAN relaxes each crystal first and searches its magnetic orders. B3LYP then relaxes it again on a coarser k-mesh, and its energy is corrected to the usual mesh by the change that r²SCAN shows between the two. In HSE06, where we tested it, that leaves an error of about 2 meV per atom in an insulator, and up to 20 in a metal. Where both functionals give a crystal no moments and a gap of over 0.15 eV, and r²SCAN shows that the coarser mesh displaces its structure, that is corrected in the same way.", "caveats": ["Holding 4f in the core can leave false steps in formation energy against La and Lu, which keep it in the valence. We haven't measured them in B3LYP. A frozen 4f shell overstates the lanthanides' contraction. In our r²SCAN tests against measured cells, insulators' volumes were typically 2% too large with Pr or Nd and 1 to 2% too small with Dy to Tm, against 0.5% too large with Y, La or Lu.", "Our PAW files hold the 4f electrons of Sm in the core, as those of a trivalent ion, so its 4f moments and levels are left out unless a method treats that shell by name."]}, "notes": ["Sm is calculated as trivalent, with its 4f electrons held in the core, so their moment and levels are left out. Its PAW file is pslibrary's, regenerated by Quantum ESPRESSO 7.5's atomic code with an added f projector that was set by agreement with VASP.", "Holding 4f in the core can leave false steps in formation energy against La and Lu, which keep it in the valence. We haven't measured them in B3LYP. A frozen 4f shell overstates the lanthanides' contraction. In our r²SCAN tests against measured cells, insulators' volumes were typically 2% too large with Pr or Nd and 1 to 2% too small with Dy to Tm, against 0.5% too large with Y, La or Lu.", "B3LYP began from r²SCAN's result, and ran on a coarser k-mesh. Its energy is corrected to the usual mesh by the change that r²SCAN shows between the two, which in a metal leaves it uncertain by 5 to 20 meV per atom."], "values": {"volume_Å3_per_atom": 18.37, "density_g_per_cm3": 6.69, "formation_energy_eV_per_atom": -0.998, "band_gap_eV": 0.0, "magnetic_order_without_4f_moments": "none"}, "structure": {"cell": {"a": 5.487, "c": 4.227}, "sites": [["Sm", "1a", 0, 0, 0], ["Pd", "2c", "1/3", "2/3", 0], ["Al", "3g", 0.5, 0, 0.5]], "relaxed_in": "B3LYP", "starting_structure": "a measured one from the Crystallography Open Database", "before_relaxation": {"space_group": "P6/mmm", "cell": {"a": 5.413, "c": 4.2}, "sites": [["Sm", "1a", 0, 0, 0], ["Pd", "2c", "1/3", "2/3", 0], ["Al", "3g", 0.5, 0, 0.5]]}}, "measured": ["Measured at an unlisted temperature: a = 5.413 Å and c = 4.200 Å (Physik (Berlin) 186, 661, 1993; COD 1522065). The relaxed volume is 3.4% larger."], "notes_on_the_results": {"notes": ["Relaxed SmPd₂Al₃: space group P6/mmm, 6 atoms in the primitive cell, 18.37 Å³ per atom, 6.69 g/cm³", "Neighbours: Sm has 6 Pd at 3.17 Å and 12 Al at 3.46 Å. Pd has 6 Al at 2.64 Å, 3 Sm at 3.17 Å and 3 Pd at 3.17 Å. Al has 4 Pd at 2.64 Å, 4 Al at 2.74 Å and 4 Sm at 3.46 Å [icosahedron].", "Formation energy: −0.998 eV per atom, from rhombohedral Sm (space group R-3m), fcc Pd (space group Fm-3m, ferromagnetic in the lowest state that our search found in B3LYP, unlike the real metal) and fcc Al (space group Fm-3m).", "Magnetism: no moments. Sm's 4f moment is left out, since its 4f electrons are held in the core. No lower state with moments came from a search in r²SCAN, or from a start with high spins in B3LYP.", "r²SCAN had relaxed the crystal to 17.79 Å³ per atom.", "Band gap (B3LYP): none, so it is a metal."]}, "run_times": {"this_calculation": ["The learned potential PET-OMat, first guess at the structure, which DFT may not use (6 atoms): 8 s on 4 vCPUs (AMD EPYC).", "Our DFT code, r²SCAN single point, 7 runs (6 atoms): from 6 s (441 k-points, spin-polarised, light settings) to 11 s (972 k-points) on 4 vCPUs (AMD EPYC), summing to 55 s.", "Our DFT code, r²SCAN relaxation (6 atoms, 441 k-points, 6 steps): 14 s on 4 vCPUs (Intel Xeon).", "Our DFT code, r²SCAN relaxation (6 atoms, 972 k-points, 4 steps): 6 s on 16 vCPUs (AMD EPYC).", "Our DFT code, B3LYP single point, 3 runs (6 atoms, 150 k-points): from 22 s to 72 s (spin-polarised) on 16 vCPUs (AMD EPYC), summing to 2.4 min.", "Our DFT code, B3LYP relaxation (6 atoms, 150 k-points, 5 steps): 86 s on 16 vCPUs (AMD EPYC).", "Together these used 68 vCPU-minutes."]}}